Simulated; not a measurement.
{"formula": "Rb3Hg2Cl2F5", "space_group": "I4/mmm", "property": "band gap", "method": {"name": "HSE06, without phonons or spin–orbit coupling, but for the values that name the coupling", "program": "dft", "known_error": "In our tests on 150 semiconductors to which it gave 1 to 4 eV, HSE06 missed the measured gap by 0.3 eV on average, and was up to about 1 eV too narrow in ionic ones."}, "notes": ["The change that spin–orbit coupling makes to the gap is from HSE06 made self-consistent with it.", "In our tests on 16 gaps under 4 eV, HSE06 with the coupling was 0.2 eV narrower than measured on average, and it can be 1 eV narrower in an ionic crystal.", "Coordinates of k are in the reciprocal axes of the conventional cell."], "structure": {"cell": {"a": 4.664, "c": 24.227}, "sites": [["Rb", "2a", 0, 0, 0], ["Rb", "4e", 0, 0, 0.1643], ["Hg", "4e", 0, 0, 0.4078], ["Cl", "4e", 0, 0, 0.3038], ["F", "2b", 0, 0, 0.5], ["F", "8g", 0, 0.5, 0.0858]], "relaxed_in": "r²SCAN", "starting_structure": "a calculated one from the Alexandria database"}, "values": {"band_gap_eV": 3.0, "gap_type": "indirect", "valence_top_at": "zone-boundary point k = (0.5, 0.5, 0.5)", "conduction_bottom_at": "Γ", "least_direct_gap_eV": 4.08, "least_direct_gap_at": "Γ", "band_gap_with_spin_orbit_eV": 2.92, "least_direct_gap_with_spin_orbit_eV": 4.01}, "ground_state": {"method": "r²SCAN", "program": "dft", "energy_above_hull_meV_per_atom": 1, "band_gap_eV": 1.95, "band_gap_with_spin_orbit_eV": 1.86, "magnetic_order": "none"}, "run_times": {"this_property": ["HSE06 single point with band energies, 2 runs (12 atoms): 14 s (25 k-points, bands at 2 k-points) and 21 s (49 k-points, bands at 5 k-points) on 16 vCPUs.", "HSE06+SOC single point with band energies (12 atoms, 25 k-points, bands at 2 k-points): 53 s on 16 vCPUs (AMD EPYC).", "Together these used 23 vCPU-minutes."]}}